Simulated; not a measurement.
{"material": "amorphous Si₀.₆Al₀.₄O₁.₅₄N₀.₁₇ on 4H-SiC", "family": "amorphous insulators on GaN and silicon carbide", "design": {"channel": "4H-SiC", "host": "Si", "guest": "Al", "share": 0.4, "nitrogen": 0.1}, "what": "one periodic stack of amorphous Si₀.₆Al₀.₄O₁.₅₄N₀.₁₇ and 4H-SiC(0001), with two interfaces", "formula": "Al16C120H24N8O72Si144", "method": "Quenched from the melt with the learned potential PET-MAD, and partly relaxed in r²SCAN with the channel's inner planes held. The barriers use this stack's line-up, HSE06 edges for the channel, and dielectric-dependent PBE0 edges for the vibrating glass. The channel is two mirrored halves, whose backs are capped with hydrogen and face each other across a gap.", "check_against_measurements": {"summary": "Barriers for holes were compared with 18 photoemission values from three groups, mostly of simple oxides on GaN. A change of insulator within one group's values was 0.63 eV off, against 1.03 eV for predicting no change, but among the metal oxides alone it was hardly better than predicting no change. Barriers for electrons failed the same check (1.6 eV off, no better than no change), and oxynitrides, the interface's own dipole and the other properties are unchecked.", "properties": {"barrier for holes": {"bar": "missed, with an error in a change of 0.63 eV, where 0.5 was allowed and predicting no change gives 1.03", "least_change_taken_as_resolved": "0.65 eV"}}, "failed": {"barrier for electrons": "an error in a change of 1.63 eV, against a bar of 0.50 and 1.60 for predicting no change"}}, "known_limit": "Against 12 measured cases on GaN and SiC, ten of this method's conduction edges were within about 0.8 eV, as often high as low. MgO's was about 3 eV too low, and that of an oxide of Al and Ti 1.5 eV too high. So a change in the barrier for electrons between insulators was no better than predicting none.", "caveats": ["By our own rule, a cell is partly crystallised if its cations' strongest Bragg peak is over half a perfect crystal's. Glassy ones have 0.15 to 0.4 of it, and some lie between.", "The hybrid's gaps of these glasses can miss those of real films by about 2 eV either way. Silica's is 9.9 eV against a measured 8.9 (Afanas'ev and Stesmans, 2000), and MgO's barriers on GaN are 2.3 eV for holes and 0.1 for electrons, against a measured 1.2 and 2.8 (Supardan and colleagues, 2019)."], "against_photoemission": "This very pair wasn't compared. In the check's SiO₂ on 4H-SiC, the insulator's conduction edge over the channel's valence edge is 0.13 eV above one group's measured value, and the barrier for holes is 0.88 eV above one group's measured value. Nitrogen moves the valence edge, and this design may miss by another amount.", "quench_ps": 13.8, "partly_crystallised": false, "strongest_bragg_peak_of_the_cations": 0.201, "barriers_ev": {"electrons": 1.614, "holes": 3.107}, "r2scan_gap_at_one_k_point_ev": 1.184, "largest_force_left_ev_angstrom": 0.058, "structure_from_learned_potential": {"lattice_angstrom": [[9.228, 5.328, 0.0], [-9.228, 5.328, 0.0], [0.0, 0.0, 46.516]], "sites_fractional": [["Si", 0.9995, 0.5005, 0.5891], ["Si", 0.167, 0.8307, 0.5884], ["Si", 0.9976, 0.9939, 0.5883], ["Si", 0.1665, 0.3277, 0.5871], ["Si", 0.3315, 0.6629, 0.5878], ["Si", 0.3348, 0.161, 0.589], ["Si", 0.4997, 0.4982, 0.5877], ["Si", 0.6652, 0.8258, 0.5898], ["Si", 0.506, 0.996, 0.5905], ["Si", 0.6702, 0.3346, 0.5891], ["Si", 0.8372, 0.6663, 0.5883], ["Si", 0.8369, 0.1627, 0.5892], ["C", 0.1652, 0.6643, 0.5752], ["C", 0.3363, 0.9957, 0.5764], ["C", 0.1671, 0.1622, 0.5751], ["C", 0.3317, 0.4959, 0.5749], ["C", 0.5002, 0.8285, 0.5757], ["C", 0.5002, 0.3305, 0.576], ["C", 0.6683, 0.6625, 0.5754], ["C", 0.8309, 0.9949, 0.5754], ["C", 0.6702, 0.166, 0.5767], ["C", 0.8358, 0.4996, 0.5749], ["C", 0.0022, 0.8319, 0.575], ["C", 0.0015, 0.3337, 0.5763], ["Si", 0.166, 0.6663, 0.5346], ["Si", 0.334, 0.9991, 0.5353], ["Si", 0.1669, 0.1659, 0.5347], ["Si", 0.3329, 0.4992, 0.5344], ["Si", 0.5003, 0.8329, 0.5352], ["Si", 0.5, 0.3328, 0.5351], ["Si", 0.6671, 0.6661, 0.5349], ["Si", 0.8322, 0.9988, 0.5351], ["Si", 0.6673, 0.1663, 0.5355], ["Si", 0.8339, 0.5, 0.5347], ["Si", 0.0004, 0.8333, 0.5346], ["Si", 0.9999, 0.3337, 0.5349], ["C", 0.1667, 0.5, 0.5216], ["C", 0.3333, 0.8333, 0.5216], ["C", 0.1667, 1.0, 0.5216], ["C", 0.3333, 0.3333, 0.5216], ["C", 0.5, 0.6667, 0.5216], ["C", 0.5, 0.1667, 0.5216], ["C", 0.6667, 0.5, 0.5216], ["C", 0.8333, 0.8333, 0.5216], ["C", 0.6667, 1.0, 0.5216], ["C", 0.8333, 0.3333, 0.5216], ["C", 0.0, 0.6667, 0.5216], ["C", 0.0, 0.1667, 0.5216], ["Si", 0.1667, 0.5, 0.4809], ["Si", 0.3333, 0.8333, 0.4809], ["Si", 0.1667, 1.0, 0.4809], ["Si", 0.3333, 0.3333, 0.4809], ["Si", 0.5, 0.6667, 0.4809], ["Si", 0.5, 0.1667, 0.4809], ["Si", 0.6667, 0.5, 0.4809], ["Si", 0.8333, 0.8333, 0.4809], ["Si", 0.6667, 1.0, 0.4809], ["Si", 0.8333, 0.3333, 0.4809], ["Si", 0.0, 0.6667, 0.4809], ["Si", 0.0, 0.1667, 0.4809], ["C", 0.1667, 0.6667, 0.4673], ["C", 0.3333, 0.0, 0.4673], ["C", 0.1667, 0.1667, 0.4673], ["C", 0.3333, 0.5, 0.4673], ["C", 0.5, 0.8333, 0.4673], ["C", 0.5, 0.3333, 0.4673], ["C", 0.6667, 0.6667, 0.4673], ["C", 0.8333, 0.0, 0.4673], ["C", 0.6667, 0.1667, 0.4673], ["C", 0.8333, 0.5, 0.4673], ["C", 0.0, 0.8333, 0.4673], ["C", 0.0, 0.3333, 0.4673], ["Si", 0.1667, 0.6667, 0.4267], ["Si", 0.3333, 0.0, 0.4267], ["Si", 0.1667, 0.1667, 0.4267], ["Si", 0.3333, 0.5, 0.4267], ["Si", 0.5, 0.8333, 0.4267], ["Si", 0.5, 0.3333, 0.4267], ["Si", 0.6667, 0.6667, 0.4267], ["Si", 0.8333, 0.0, 0.4267], ["Si", 0.6667, 0.1667, 0.4267], ["Si", 0.8333, 0.5, 0.4267], ["Si", 0.0, 0.8333, 0.4267], ["Si", 0.0, 0.3333, 0.4267], ["C", 1.0, 0.5, 0.4133], ["C", 0.1667, 0.8333, 0.4133], ["C", 0.0, 0.0, 0.4133], ["C", 0.1667, 0.3333, 0.4133], ["C", 0.3333, 0.6667, 0.4133], ["C", 0.3333, 0.1667, 0.4133], ["C", 0.5, 0.5, 0.4133], ["C", 0.6667, 0.8333, 0.4133], ["C", 0.5, 1.0, 0.4133], ["C", 0.6667, 0.3333, 0.4133], ["C", 0.8333, 0.6667, 0.4133], ["C", 0.8333, 0.1667, 0.4133], ["Si", 1.0, 0.5, 0.3726], ["Si", 0.1667, 0.8333, 0.3726], ["Si", 0.0, 0.0, 0.3726], ["Si", 0.1667, 0.3333, 0.3726], ["Si", 0.3333, 0.6667, 0.3726], ["Si", 0.3333, 0.1667, 0.3726], ["Si", 0.5, 0.5, 0.3726], ["Si", 0.6667, 0.8333, 0.3726], ["Si", 0.5, 1.0, 0.3726], ["Si", 0.6667, 0.3333, 0.3726], ["Si", 0.8333, 0.6667, 0.3726], ["Si", 0.8333, 0.1667, 0.3726], ["C", 0.1667, 0.6667, 0.3591], ["C", 0.3333, 0.0, 0.3591], ["C", 0.1667, 0.1667, 0.3591], ["C", 0.3333, 0.5, 0.3591], ["C", 0.5, 0.8333, 0.3591], ["C", 0.5, 0.3333, 0.3591], ["C", 0.6667, 0.6667, 0.3591], ["C", 0.8333, 0.0, 0.3591], ["C", 0.6667, 0.1667, 0.3591], ["C", 0.8333, 0.5, 0.3591], ["C", 0.0, 0.8333, 0.3591], ["C", 0.0, 0.3333, 0.3591], ["H", 0.1667, 0.6667, 0.3361], ["H", 0.3333, 0.0, 0.3361], ["H", 0.1667, 0.1667, 0.3361], ["H", 0.3333, 0.5, 0.3361], ["H", 0.5, 0.8333, 0.3361], ["H", 0.5, 0.3333, 0.3361], ["H", 0.6667, 0.6667, 0.3361], ["H", 0.8333, 0.0, 0.3361], ["H", 0.6667, 0.1667, 0.3361], ["H", 0.8333, 0.5, 0.3361], ["H", 0.0, 0.8333, 0.3361], ["H", 0.0, 0.3333, 0.3361], ["Si", 0.0035, 0.5105, 0.9987], ["Si", 0.1688, 0.8395, 0.9997], ["Si", 0.0073, 0.0119, 0.999], ["Si", 0.1664, 0.3408, 0.0012], ["Si", 0.3311, 0.6736, 0.9994], ["Si", 0.3375, 0.181, 0.999], ["Si", 0.5031, 0.5113, 0.0006], ["Si", 0.6669, 0.8384, 0.0014], ["Si", 0.5069, 0.0055, 0.9975], ["Si", 0.6625, 0.3398, 0.9993], ["Si", 0.832, 0.6762, 0.9983], ["Si", 0.8314, 0.1748, 0.9976], ["C", 0.167, 0.6731, 0.0145], ["C", 0.3383, 0.009, 0.0109], ["C", 0.1696, 0.1742, 0.0145], ["C", 0.3341, 0.5081, 0.0132], ["C", 0.4996, 0.8384, 0.0133], ["C", 0.5009, 0.3424, 0.0143], ["C", 0.669, 0.6738, 0.0148], ["C", 0.8362, 0.0087, 0.0119], ["C", 0.6668, 0.1735, 0.0126], ["C", 0.8336, 0.5073, 0.0114], ["C", 0.001, 0.8405, 0.0121], ["C", 0.9976, 0.3399, 0.0124], ["Si", 0.1666, 0.6675, 0.0543], ["Si", 0.3348, 0.0018, 0.053], ["Si", 0.1674, 0.1676, 0.0543], ["Si", 0.3336, 0.5015, 0.054], ["Si", 0.4994, 0.8341, 0.0539], ["Si", 0.4999, 0.3346, 0.0543], ["Si", 0.6672, 0.6674, 0.0546], ["Si", 0.8343, 0.0021, 0.0535], ["Si", 0.6665, 0.1677, 0.0535], ["Si", 0.8334, 0.5015, 0.0532], ["Si", 0.9999, 0.8344, 0.0535], ["Si", 0.9989, 0.3342, 0.0536], ["C", 0.1667, 0.5, 0.0675], ["C", 0.3333, 0.8333, 0.0675], ["C", 0.1667, 1.0, 0.0675], ["C", 0.3333, 0.3333, 0.0675], ["C", 0.5, 0.6667, 0.0675], ["C", 0.5, 0.1667, 0.0675], ["C", 0.6667, 0.5, 0.0675], ["C", 0.8333, 0.8333, 0.0675], ["C", 0.6667, 1.0, 0.0675], ["C", 0.8333, 0.3333, 0.0675], ["C", 0.0, 0.6667, 0.0675], ["C", 0.0, 0.1667, 0.0675], ["Si", 0.1667, 0.5, 0.1083], ["Si", 0.3333, 0.8333, 0.1083], ["Si", 0.1667, 1.0, 0.1083], ["Si", 0.3333, 0.3333, 0.1083], ["Si", 0.5, 0.6667, 0.1083], ["Si", 0.5, 0.1667, 0.1083], ["Si", 0.6667, 0.5, 0.1083], ["Si", 0.8333, 0.8333, 0.1083], ["Si", 0.6667, 1.0, 0.1083], ["Si", 0.8333, 0.3333, 0.1083], ["Si", 0.0, 0.6667, 0.1083], ["Si", 0.0, 0.1667, 0.1083], ["C", 0.1667, 0.6667, 0.1218], ["C", 0.3333, 0.0, 0.1218], ["C", 0.1667, 0.1667, 0.1218], ["C", 0.3333, 0.5, 0.1218], ["C", 0.5, 0.8333, 0.1218], ["C", 0.5, 0.3333, 0.1218], ["C", 0.6667, 0.6667, 0.1218], ["C", 0.8333, 0.0, 0.1218], ["C", 0.6667, 0.1667, 0.1218], ["C", 0.8333, 0.5, 0.1218], ["C", 0.0, 0.8333, 0.1218], ["C", 0.0, 0.3333, 0.1218], ["Si", 0.1667, 0.6667, 0.1624], ["Si", 0.3333, 0.0, 0.1624], ["Si", 0.1667, 0.1667, 0.1624], ["Si", 0.3333, 0.5, 0.1624], ["Si", 0.5, 0.8333, 0.1624], ["Si", 0.5, 0.3333, 0.1624], ["Si", 0.6667, 0.6667, 0.1624], ["Si", 0.8333, 0.0, 0.1624], ["Si", 0.6667, 0.1667, 0.1624], ["Si", 0.8333, 0.5, 0.1624], ["Si", 0.0, 0.8333, 0.1624], ["Si", 0.0, 0.3333, 0.1624], ["C", 1.0, 0.5, 0.1758], ["C", 0.1667, 0.8333, 0.1758], ["C", 0.0, 0.0, 0.1758], ["C", 0.1667, 0.3333, 0.1758], ["C", 0.3333, 0.6667, 0.1758], ["C", 0.3333, 0.1667, 0.1758], ["C", 0.5, 0.5, 0.1758], ["C", 0.6667, 0.8333, 0.1758], ["C", 0.5, 1.0, 0.1758], ["C", 0.6667, 0.3333, 0.1758], ["C", 0.8333, 0.6667, 0.1758], ["C", 0.8333, 0.1667, 0.1758], ["Si", 1.0, 0.5, 0.2165], ["Si", 0.1667, 0.8333, 0.2165], ["Si", 0.0, 0.0, 0.2165], ["Si", 0.1667, 0.3333, 0.2165], ["Si", 0.3333, 0.6667, 0.2165], ["Si", 0.3333, 0.1667, 0.2165], ["Si", 0.5, 0.5, 0.2165], ["Si", 0.6667, 0.8333, 0.2165], ["Si", 0.5, 1.0, 0.2165], ["Si", 0.6667, 0.3333, 0.2165], ["Si", 0.8333, 0.6667, 0.2165], ["Si", 0.8333, 0.1667, 0.2165], ["C", 0.1667, 0.6667, 0.2301], ["C", 0.3333, 0.0, 0.2301], ["C", 0.1667, 0.1667, 0.2301], ["C", 0.3333, 0.5, 0.2301], ["C", 0.5, 0.8333, 0.2301], ["C", 0.5, 0.3333, 0.2301], ["C", 0.6667, 0.6667, 0.2301], ["C", 0.8333, 0.0, 0.2301], ["C", 0.6667, 0.1667, 0.2301], ["C", 0.8333, 0.5, 0.2301], ["C", 0.0, 0.8333, 0.2301], ["C", 0.0, 0.3333, 0.2301], ["H", 0.1667, 0.6667, 0.2531], ["H", 0.3333, 0.0, 0.2531], ["H", 0.1667, 0.1667, 0.2531], ["H", 0.3333, 0.5, 0.2531], ["H", 0.5, 0.8333, 0.2531], ["H", 0.5, 0.3333, 0.2531], ["H", 0.6667, 0.6667, 0.2531], ["H", 0.8333, 0.0, 0.2531], ["H", 0.6667, 0.1667, 0.2531], ["H", 0.8333, 0.5, 0.2531], ["H", 0.0, 0.8333, 0.2531], ["H", 0.0, 0.3333, 0.2531], ["O", 0.8591, 0.6715, 0.6236], ["O", 0.5156, 0.2038, 0.759], ["O", 0.438, 0.1831, 0.8172], ["O", 0.7151, 0.2752, 0.7278], ["O", 0.8131, 0.1735, 0.9623], ["O", 0.377, 0.9313, 0.8797], ["Al", 0.0334, 0.8639, 0.6469], ["O", 0.0454, 0.7269, 0.7324], ["O", 0.1685, 0.6696, 0.8587], ["O", 0.6237, 0.156, 0.9166], ["Al", 0.1928, 0.7995, 0.8864], ["N", 0.5356, 0.3837, 0.9141], ["Si", 0.9968, 0.9348, 0.8632], ["O", 0.2501, 0.1776, 0.7677], ["N", 0.3818, 0.5326, 0.6736], ["Al", 0.8277, 0.5087, 0.6417], ["Al", 0.3776, 0.3927, 0.6994], ["O", 0.657, 0.8016, 0.6241], ["Al", 0.7264, 0.5028, 0.8005], ["Si", 0.5466, 0.8648, 0.8012], ["Si", 0.0104, 0.6438, 0.7634], ["O", 0.4463, 0.0833, 0.6708], ["O", 0.4486, 0.7456, 0.7725], ["O", 0.9642, 0.7282, 0.675], ["O", 0.2206, 0.4009, 0.7667], ["O", 0.9994, 0.5204, 0.6267], ["O", 0.1597, 0.3044, 0.6243], ["O", 0.7625, 0.42, 0.6783], ["O", 0.2275, 0.6809, 0.6766], ["Si", 0.6817, 0.5094, 0.6925], ["O", 0.2579, 0.5607, 0.8151], ["O", 0.1686, 0.823, 0.9648], ["O", 0.3385, 0.1581, 0.6239], ["O", 0.6086, 0.1037, 0.8474], ["O", 0.159, 0.33, 0.9663], ["O", 0.6984, 0.8659, 0.7392], ["Si", 0.6656, 0.688, 0.9507], ["Al", 0.6495, 0.3885, 0.7477], ["Al", 0.5602, 0.6717, 0.6504], ["O", 0.0237, 0.1652, 0.6719], ["O", 0.1576, 0.2222, 0.9185], ["O", 0.5152, 0.8153, 0.6699], ["Al", 0.6966, 0.734, 0.8435], ["O", 0.5345, 0.0013, 0.9626], ["Si", 0.5023, 0.9403, 0.8601], ["O", 0.7935, 0.678, 0.8152], ["O", 0.4149, 0.683, 0.7201], ["O", 0.6607, 0.7207, 0.9167], ["Si", 0.9408, 0.8223, 0.8015], ["Si", 0.5801, 0.234, 0.8369], ["O", 0.9577, 0.3475, 0.6996], ["Al", 0.2591, 0.5669, 0.7781], ["Si", 0.3717, 0.6794, 0.6862], ["Si", 0.9987, 0.1412, 0.6388], ["O", 0.6602, 0.8218, 0.9665], ["O", 0.661, 0.5949, 0.667], ["Al", 0.4991, 0.1956, 0.9029], ["Al", 0.596, 0.1023, 0.7526], ["O", 0.6474, 0.8105, 0.8148], ["N", 0.982, 0.1333, 0.7413], ["Al", 0.5532, 0.0071, 0.6618], ["Si", 0.511, 0.4242, 0.8801], ["O", 0.5555, 0.2967, 0.8674], ["Al", 0.175, 0.668, 0.6412], ["Si", 0.2771, 0.6862, 0.8352], ["Si", 0.5277, 0.8195, 0.7402], ["Si", 0.7066, 0.8672, 0.897], ["Si", 0.9458, 0.7488, 0.7095], ["N", 0.4238, 0.8447, 0.8276], ["O", 0.542, 0.4062, 0.7133], ["O", 0.5165, 0.9564, 0.7293], ["O", 0.1705, 0.9979, 0.6677], ["N", 0.3416, 0.2203, 0.962], ["O", 0.307, 0.6472, 0.6226], ["O", 0.1542, 0.8133, 0.6249], ["O", 0.8133, 0.6902, 0.963], ["O", 0.0083, 0.9323, 0.8271], ["O", 0.8734, 0.1659, 0.6239], ["Al", 0.3258, 0.3963, 0.6449], ["O", 0.5751, 0.8529, 0.8749], ["O", 0.717, 0.3643, 0.8206], ["O", 0.9303, 0.8886, 0.7161], ["O", 0.312, 0.1126, 0.8988], ["O", 0.1219, 0.589, 0.7653], ["O", 0.2148, 0.3027, 0.7177], ["O", 0.6908, 0.361, 0.6234], ["O", 0.3377, 0.3504, 0.8738], ["O", 0.832, 0.5172, 0.7675], ["O", 0.0255, 0.5357, 0.9637], ["O", 0.4789, 0.5044, 0.623], ["Si", 0.5076, 0.3681, 0.9496], ["O", 0.3544, 0.2807, 0.6687], ["Si", 0.1738, 0.1989, 0.9518], ["Si", 0.1619, 0.2451, 0.7531], ["N", 0.9971, 0.9932, 0.625], ["O", 0.0942, 0.1068, 0.8685], ["O", 0.173, 0.7003, 0.917], ["O", 0.9005, 0.8853, 0.7735], ["O", 0.3101, 0.6763, 0.9644], ["Si", 0.2277, 0.1963, 0.89], ["Al", 0.4182, 0.244, 0.7845], ["Al", 0.0254, 0.2306, 0.7059], ["O", 0.7153, 0.1393, 0.6778], ["O", 0.0416, 0.0426, 0.9641], ["O", 0.5676, 0.4354, 0.7781], ["O", 0.6324, 0.3369, 0.9645], ["N", 0.8182, 0.8679, 0.8703], ["N", 0.5241, 0.5254, 0.9632], ["Si", 0.6752, 0.0807, 0.9402], ["O", 0.7335, 0.9942, 0.9194], ["O", 0.7865, 0.6058, 0.7178], ["Si", 0.3283, 0.1171, 0.6587], ["O", 0.6188, 0.015, 0.783], ["Si", 0.8775, 0.9483, 0.7438], ["Si", 0.1691, 0.6815, 0.9506], ["Si", 0.7877, 0.285, 0.696], ["O", 0.0393, 0.7568, 0.7894], ["O", 0.5234, 0.9934, 0.6245], ["O", 0.5918, 0.5633, 0.8594], ["O", 0.0648, 0.8448, 0.8766]]}, "structure_after_r2scan": {"lattice_angstrom": [[9.228, 5.328, 0.0], [-9.228, 5.328, 0.0], [0.0, 0.0, 46.516]], "sites_fractional": [["Si", 0.997, 0.4991, 0.5901], ["Si", 0.1668, 0.8282, 0.5885], ["Si", 0.9965, 0.9928, 0.5885], ["Si", 0.1652, 0.3262, 0.5876], ["Si", 0.33, 0.6612, 0.5883], ["Si", 0.3332, 0.1589, 0.5894], ["Si", 0.4976, 0.4949, 0.5874], ["Si", 0.663, 0.8225, 0.5905], ["Si", 0.5057, 0.9944, 0.591], ["Si", 0.6701, 0.3361, 0.5904], ["Si", 0.837, 0.6666, 0.588], ["Si", 0.8357, 0.1613, 0.5899], ["C", 0.164, 0.6621, 0.5753], ["C", 0.336, 0.9946, 0.5769], ["C", 0.1665, 0.1612, 0.5754], ["C", 0.3305, 0.4946, 0.5751], ["C", 0.4993, 0.827, 0.576], ["C", 0.4989, 0.3279, 0.5763], ["C", 0.6668, 0.6605, 0.5755], ["C", 0.829, 0.993, 0.5758], ["C", 0.6696, 0.1663, 0.5776], ["C", 0.8347, 0.4991, 0.5752], ["C", 0.0025, 0.8316, 0.5749], ["C", 0.0002, 0.3325, 0.5768], ["Si", 0.1656, 0.6658, 0.5348], ["Si", 0.3339, 0.9989, 0.5355], ["Si", 0.1668, 0.1657, 0.5348], ["Si", 0.3325, 0.4989, 0.5345], ["Si", 0.5002, 0.8325, 0.5354], ["Si", 0.4999, 0.3322, 0.5352], ["Si", 0.6668, 0.6657, 0.5349], ["Si", 0.8316, 0.9983, 0.5353], ["Si", 0.6674, 0.1666, 0.5359], ["Si", 0.8338, 0.4998, 0.5349], ["Si", 0.0006, 0.8333, 0.5346], ["Si", 0.9999, 0.3338, 0.5352], ["C", 0.1667, 0.5, 0.5216], ["C", 0.3333, 0.8333, 0.5216], ["C", 0.1667, 1.0, 0.5216], ["C", 0.3333, 0.3333, 0.5216], ["C", 0.5, 0.6667, 0.5216], ["C", 0.5, 0.1667, 0.5216], ["C", 0.6667, 0.5, 0.5216], ["C", 0.8333, 0.8333, 0.5216], ["C", 0.6667, 1.0, 0.5216], ["C", 0.8333, 0.3333, 0.5216], ["C", 0.0, 0.6667, 0.5216], ["C", 0.0, 0.1667, 0.5216], ["Si", 0.1667, 0.5, 0.4809], ["Si", 0.3333, 0.8333, 0.4809], ["Si", 0.1667, 1.0, 0.4809], ["Si", 0.3333, 0.3333, 0.4809], ["Si", 0.5, 0.6667, 0.4809], ["Si", 0.5, 0.1667, 0.4809], ["Si", 0.6667, 0.5, 0.4809], ["Si", 0.8333, 0.8333, 0.4809], ["Si", 0.6667, 1.0, 0.4809], ["Si", 0.8333, 0.3333, 0.4809], ["Si", 0.0, 0.6667, 0.4809], ["Si", 0.0, 0.1667, 0.4809], ["C", 0.1667, 0.6667, 0.4673], ["C", 0.3333, 0.0, 0.4673], ["C", 0.1667, 0.1667, 0.4673], ["C", 0.3333, 0.5, 0.4673], ["C", 0.5, 0.8333, 0.4673], ["C", 0.5, 0.3333, 0.4673], ["C", 0.6667, 0.6667, 0.4673], ["C", 0.8333, 0.0, 0.4673], ["C", 0.6667, 0.1667, 0.4673], ["C", 0.8333, 0.5, 0.4673], ["C", 0.0, 0.8333, 0.4673], ["C", 0.0, 0.3333, 0.4673], ["Si", 0.1667, 0.6667, 0.4267], ["Si", 0.3333, 0.0, 0.4267], ["Si", 0.1667, 0.1667, 0.4267], ["Si", 0.3333, 0.5, 0.4267], ["Si", 0.5, 0.8333, 0.4267], ["Si", 0.5, 0.3333, 0.4267], ["Si", 0.6667, 0.6667, 0.4267], ["Si", 0.8333, 0.0, 0.4267], ["Si", 0.6667, 0.1667, 0.4267], ["Si", 0.8333, 0.5, 0.4267], ["Si", 0.0, 0.8333, 0.4267], ["Si", 0.0, 0.3333, 0.4267], ["C", 1.0, 0.5, 0.4133], ["C", 0.1667, 0.8333, 0.4133], ["C", 0.0, 0.0, 0.4133], ["C", 0.1667, 0.3333, 0.4133], ["C", 0.3333, 0.6667, 0.4133], ["C", 0.3333, 0.1667, 0.4133], ["C", 0.5, 0.5, 0.4133], ["C", 0.6667, 0.8333, 0.4133], ["C", 0.5, 1.0, 0.4133], ["C", 0.6667, 0.3333, 0.4133], ["C", 0.8333, 0.6667, 0.4133], ["C", 0.8333, 0.1667, 0.4133], ["Si", 1.0, 0.5, 0.3726], ["Si", 0.1667, 0.8333, 0.3726], ["Si", 0.0, 0.0, 0.3726], ["Si", 0.1667, 0.3333, 0.3726], ["Si", 0.3333, 0.6667, 0.3726], ["Si", 0.3333, 0.1667, 0.3726], ["Si", 0.5, 0.5, 0.3726], ["Si", 0.6667, 0.8333, 0.3726], ["Si", 0.5, 1.0, 0.3726], ["Si", 0.6667, 0.3333, 0.3726], ["Si", 0.8333, 0.6667, 0.3726], ["Si", 0.8333, 0.1667, 0.3726], ["C", 0.1667, 0.6667, 0.3591], ["C", 0.3333, 0.0, 0.3591], ["C", 0.1667, 0.1667, 0.3591], ["C", 0.3333, 0.5, 0.3591], ["C", 0.5, 0.8333, 0.3591], ["C", 0.5, 0.3333, 0.3591], ["C", 0.6667, 0.6667, 0.3591], ["C", 0.8333, 0.0, 0.3591], ["C", 0.6667, 0.1667, 0.3591], ["C", 0.8333, 0.5, 0.3591], ["C", 0.0, 0.8333, 0.3591], ["C", 0.0, 0.3333, 0.3591], ["H", 0.1667, 0.6667, 0.3361], ["H", 0.3333, 0.0, 0.3361], ["H", 0.1667, 0.1667, 0.3361], ["H", 0.3333, 0.5, 0.3361], ["H", 0.5, 0.8333, 0.3361], ["H", 0.5, 0.3333, 0.3361], ["H", 0.6667, 0.6667, 0.3361], ["H", 0.8333, 0.0, 0.3361], ["H", 0.6667, 0.1667, 0.3361], ["H", 0.8333, 0.5, 0.3361], ["H", 0.0, 0.8333, 0.3361], ["H", 0.0, 0.3333, 0.3361], ["Si", 0.0018, 0.507, 0.9995], ["Si", 0.1676, 0.8362, 0.0001], ["Si", 0.0059, 0.0083, 0.9996], ["Si", 0.165, 0.3373, 0.001], ["Si", 0.3301, 0.6705, 0.0001], ["Si", 0.3361, 0.1772, 0.9995], ["Si", 0.5023, 0.5078, 0.0009], ["Si", 0.6655, 0.8348, 0.0017], ["Si", 0.5059, 0.002, 0.9981], ["Si", 0.6614, 0.3364, 0.9997], ["Si", 0.8318, 0.6735, 0.999], ["Si", 0.83, 0.1705, 0.9979], ["C", 0.1661, 0.6705, 0.0149], ["C", 0.3372, 0.006, 0.011], ["C", 0.1685, 0.1717, 0.0147], ["C", 0.333, 0.5047, 0.0131], ["C", 0.4989, 0.8354, 0.0136], ["C", 0.4999, 0.3394, 0.0146], ["C", 0.668, 0.6711, 0.0151], ["C", 0.835, 0.0053, 0.0121], ["C", 0.6663, 0.171, 0.0128], ["C", 0.8322, 0.5043, 0.0116], ["C", 0.0008, 0.8381, 0.0125], ["C", 0.9969, 0.3366, 0.0124], ["Si", 0.1665, 0.6671, 0.0544], ["Si", 0.3346, 0.0013, 0.0531], ["Si", 0.1673, 0.1673, 0.0544], ["Si", 0.3334, 0.5008, 0.0539], ["Si", 0.4992, 0.8335, 0.054], ["Si", 0.4996, 0.3341, 0.0544], ["Si", 0.6669, 0.6669, 0.0547], ["Si", 0.834, 0.0013, 0.0535], ["Si", 0.6665, 0.1673, 0.0535], ["Si", 0.833, 0.5008, 0.0533], ["Si", 0.9998, 0.8339, 0.0536], ["Si", 0.9987, 0.3335, 0.0535], ["C", 0.1667, 0.5, 0.0675], ["C", 0.3333, 0.8333, 0.0675], ["C", 0.1667, 1.0, 0.0675], ["C", 0.3333, 0.3333, 0.0675], ["C", 0.5, 0.6667, 0.0675], ["C", 0.5, 0.1667, 0.0675], ["C", 0.6667, 0.5, 0.0675], ["C", 0.8333, 0.8333, 0.0675], ["C", 0.6667, 1.0, 0.0675], ["C", 0.8333, 0.3333, 0.0675], ["C", 0.0, 0.6667, 0.0675], ["C", 0.0, 0.1667, 0.0675], ["Si", 0.1667, 0.5, 0.1083], ["Si", 0.3333, 0.8333, 0.1083], ["Si", 0.1667, 1.0, 0.1083], ["Si", 0.3333, 0.3333, 0.1083], ["Si", 0.5, 0.6667, 0.1083], ["Si", 0.5, 0.1667, 0.1083], ["Si", 0.6667, 0.5, 0.1083], ["Si", 0.8333, 0.8333, 0.1083], ["Si", 0.6667, 1.0, 0.1083], ["Si", 0.8333, 0.3333, 0.1083], ["Si", 0.0, 0.6667, 0.1083], ["Si", 0.0, 0.1667, 0.1083], ["C", 0.1667, 0.6667, 0.1218], ["C", 0.3333, 0.0, 0.1218], ["C", 0.1667, 0.1667, 0.1218], ["C", 0.3333, 0.5, 0.1218], ["C", 0.5, 0.8333, 0.1218], ["C", 0.5, 0.3333, 0.1218], ["C", 0.6667, 0.6667, 0.1218], ["C", 0.8333, 0.0, 0.1218], ["C", 0.6667, 0.1667, 0.1218], ["C", 0.8333, 0.5, 0.1218], ["C", 0.0, 0.8333, 0.1218], ["C", 0.0, 0.3333, 0.1218], ["Si", 0.1667, 0.6667, 0.1624], ["Si", 0.3333, 0.0, 0.1624], ["Si", 0.1667, 0.1667, 0.1624], ["Si", 0.3333, 0.5, 0.1624], ["Si", 0.5, 0.8333, 0.1624], ["Si", 0.5, 0.3333, 0.1624], ["Si", 0.6667, 0.6667, 0.1624], ["Si", 0.8333, 0.0, 0.1624], ["Si", 0.6667, 0.1667, 0.1624], ["Si", 0.8333, 0.5, 0.1624], ["Si", 0.0, 0.8333, 0.1624], ["Si", 0.0, 0.3333, 0.1624], ["C", 1.0, 0.5, 0.1758], ["C", 0.1667, 0.8333, 0.1758], ["C", 0.0, 0.0, 0.1758], ["C", 0.1667, 0.3333, 0.1758], ["C", 0.3333, 0.6667, 0.1758], ["C", 0.3333, 0.1667, 0.1758], ["C", 0.5, 0.5, 0.1758], ["C", 0.6667, 0.8333, 0.1758], ["C", 0.5, 1.0, 0.1758], ["C", 0.6667, 0.3333, 0.1758], ["C", 0.8333, 0.6667, 0.1758], ["C", 0.8333, 0.1667, 0.1758], ["Si", 1.0, 0.5, 0.2165], ["Si", 0.1667, 0.8333, 0.2165], ["Si", 0.0, 0.0, 0.2165], ["Si", 0.1667, 0.3333, 0.2165], ["Si", 0.3333, 0.6667, 0.2165], ["Si", 0.3333, 0.1667, 0.2165], ["Si", 0.5, 0.5, 0.2165], ["Si", 0.6667, 0.8333, 0.2165], ["Si", 0.5, 1.0, 0.2165], ["Si", 0.6667, 0.3333, 0.2165], ["Si", 0.8333, 0.6667, 0.2165], ["Si", 0.8333, 0.1667, 0.2165], ["C", 0.1667, 0.6667, 0.2301], ["C", 0.3333, 0.0, 0.2301], ["C", 0.1667, 0.1667, 0.2301], ["C", 0.3333, 0.5, 0.2301], ["C", 0.5, 0.8333, 0.2301], ["C", 0.5, 0.3333, 0.2301], ["C", 0.6667, 0.6667, 0.2301], ["C", 0.8333, 0.0, 0.2301], ["C", 0.6667, 0.1667, 0.2301], ["C", 0.8333, 0.5, 0.2301], ["C", 0.0, 0.8333, 0.2301], ["C", 0.0, 0.3333, 0.2301], ["H", 0.1667, 0.6667, 0.2531], ["H", 0.3333, 0.0, 0.2531], ["H", 0.1667, 0.1667, 0.2531], ["H", 0.3333, 0.5, 0.2531], ["H", 0.5, 0.8333, 0.2531], ["H", 0.5, 0.3333, 0.2531], ["H", 0.6667, 0.6667, 0.2531], ["H", 0.8333, 0.0, 0.2531], ["H", 0.6667, 0.1667, 0.2531], ["H", 0.8333, 0.5, 0.2531], ["H", 0.0, 0.8333, 0.2531], ["H", 0.0, 0.3333, 0.2531], ["O", 0.8623, 0.6807, 0.6234], ["O", 0.4933, 0.1686, 0.7601], ["O", 0.4218, 0.1575, 0.8189], ["O", 0.6947, 0.2444, 0.7288], ["O", 0.8105, 0.1643, 0.9625], ["O", 0.3668, 0.9105, 0.8796], ["Al", 0.0219, 0.85, 0.6448], ["O", 0.0261, 0.7029, 0.7308], ["O", 0.1534, 0.6523, 0.8593], ["O", 0.6187, 0.1427, 0.9169], ["Al", 0.1833, 0.7832, 0.8871], ["N", 0.5311, 0.3714, 0.9143], ["Si", 0.9899, 0.9161, 0.8626], ["O", 0.2314, 0.1465, 0.7685], ["N", 0.3811, 0.514, 0.6737], ["Al", 0.8188, 0.5207, 0.6444], ["Al", 0.3653, 0.3729, 0.7005], ["O", 0.6531, 0.7913, 0.6248], ["Al", 0.71, 0.4779, 0.7998], ["Si", 0.5313, 0.8377, 0.8012], ["Si", 0.9904, 0.6125, 0.7611], ["O", 0.4321, 0.0599, 0.671], ["O", 0.4331, 0.7175, 0.7726], ["O", 0.9508, 0.7054, 0.6733], ["O", 0.208, 0.3726, 0.7696], ["O", 0.9941, 0.52, 0.6273], ["O", 0.1578, 0.2993, 0.6251], ["O", 0.7545, 0.4007, 0.6809], ["O", 0.221, 0.6608, 0.677], ["Si", 0.6695, 0.4864, 0.6932], ["O", 0.2219, 0.5433, 0.8135], ["O", 0.1669, 0.8168, 0.9653], ["O", 0.333, 0.1575, 0.6248], ["O", 0.5983, 0.0827, 0.8477], ["O", 0.1561, 0.322, 0.9661], ["O", 0.688, 0.8407, 0.7399], ["Si", 0.6659, 0.6826, 0.9511], ["Al", 0.6241, 0.351, 0.7487], ["Al", 0.5555, 0.6523, 0.6495], ["O", 0.0195, 0.1576, 0.6724], ["O", 0.1518, 0.2051, 0.918], ["O", 0.5091, 0.7976, 0.6704], ["Al", 0.6889, 0.7157, 0.8434], ["O", 0.5344, 0.9946, 0.9633], ["Si", 0.4917, 0.9193, 0.8602], ["O", 0.7808, 0.6539, 0.8142], ["O", 0.406, 0.656, 0.7201], ["O", 0.6617, 0.7125, 0.9169], ["Si", 0.931, 0.794, 0.8007], ["Si", 0.5687, 0.2122, 0.8373], ["O", 0.9434, 0.3261, 0.7026], ["Al", 0.2371, 0.5403, 0.7769], ["Si", 0.366, 0.6591, 0.6859], ["Si", 0.9966, 0.1376, 0.6391], ["O", 0.6571, 0.8145, 0.9668], ["O", 0.6584, 0.5632, 0.6645], ["Al", 0.4956, 0.1841, 0.9036], ["Al", 0.578, 0.0721, 0.7525], ["O", 0.6347, 0.7868, 0.8147], ["N", 0.97, 0.1114, 0.7422], ["Al", 0.5444, 0.9886, 0.662], ["Si", 0.5056, 0.4077, 0.8801], ["O", 0.5506, 0.2803, 0.8677], ["Al", 0.1704, 0.6598, 0.6414], ["Si", 0.2557, 0.6691, 0.8346], ["Si", 0.5163, 0.7924, 0.7405], ["Si", 0.7028, 0.8556, 0.8968], ["Si", 0.9324, 0.7326, 0.7079], ["N", 0.4116, 0.8204, 0.8279], ["O", 0.5307, 0.3853, 0.7144], ["O", 0.5011, 0.9265, 0.7295], ["O", 0.1574, 0.9763, 0.6677], ["N", 0.3391, 0.216, 0.9625], ["O", 0.3054, 0.6446, 0.623], ["O", 0.1544, 0.8092, 0.6249], ["O", 0.8138, 0.6881, 0.9638], ["O", 0.0015, 0.9023, 0.8266], ["O", 0.8715, 0.1635, 0.6247], ["Al", 0.3263, 0.3738, 0.6448], ["O", 0.5673, 0.8361, 0.8754], ["O", 0.7028, 0.341, 0.8201], ["O", 0.9245, 0.8765, 0.7147], ["O", 0.3081, 0.0969, 0.8993], ["O", 0.1, 0.5543, 0.7611], ["O", 0.2047, 0.2862, 0.7194], ["O", 0.6905, 0.3704, 0.6246], ["O", 0.3324, 0.333, 0.8737], ["O", 0.8108, 0.4897, 0.7657], ["O", 0.0235, 0.5309, 0.9646], ["O", 0.4745, 0.4933, 0.623], ["Si", 0.5052, 0.3614, 0.9498], ["O", 0.3429, 0.2582, 0.6708], ["Si", 0.1711, 0.1907, 0.9517], ["Si", 0.148, 0.2201, 0.7543], ["N", 0.9948, 0.9903, 0.6253], ["O", 0.0909, 0.0884, 0.8675], ["O", 0.1681, 0.6878, 0.9176], ["O", 0.8953, 0.8611, 0.7727], ["O", 0.308, 0.6713, 0.9651], ["Si", 0.2223, 0.1783, 0.8896], ["Al", 0.3981, 0.2117, 0.7857], ["Al", 0.0148, 0.2119, 0.7071], ["O", 0.7039, 0.1176, 0.6791], ["O", 0.0404, 0.0364, 0.9648], ["O", 0.5472, 0.4027, 0.7786], ["O", 0.6292, 0.3303, 0.965], ["N", 0.8119, 0.8544, 0.8695], ["N", 0.5258, 0.5201, 0.9635], ["Si", 0.6731, 0.07, 0.9405], ["O", 0.7303, 0.9827, 0.9194], ["O", 0.7688, 0.6022, 0.7165], ["Si", 0.3159, 0.097, 0.659], ["O", 0.6027, 0.9877, 0.7829], ["Si", 0.868, 0.9265, 0.7436], ["Si", 0.1666, 0.6747, 0.9513], ["Si", 0.775, 0.2637, 0.6972], ["O", 0.0236, 0.7212, 0.7884], ["O", 0.5224, 0.9872, 0.625], ["O", 0.5859, 0.5472, 0.8596], ["O", 0.0541, 0.8279, 0.8782]]}, "definitions": "The barrier for holes is the channel's valence edge less the insulator's, and that for electrons is the insulator's conduction edge less the channel's. By our own rule, the glass's valence edge passes over one filled level for every 20 anions, which in oxides usually puts it 0.2 to 0.7 eV under the highest, and with nitrogen can put it further. Its conduction edge passes over up to as many empty levels that are spread over fewer than ten atoms.", "run_times": ["r²SCAN and HSE06 on the channel's crystal (8 atoms): 8 s on 16 vCPUs (Intel Xeon).", "melt, quench and vibrations of the glass with PET-MAD, 6 runs (122 atoms): 3,260 to 3,949 s each on 4 vCPUs (AMD EPYC).", "r²SCAN relaxation of the glass in the DFT code, 6 runs (122 atoms): 110 to 464 s each on 16 vCPUs (AMD EPYC, Intel Xeon).", "levels of the glass in the DFT code, once with HSE06 and twice with dielectric-dependent PBE0, 6 runs (122 atoms): 209 to 330 s each on 16 vCPUs (AMD EPYC, Intel Xeon).", "melt and quench of the insulator on the channel with PET-MAD, 10 runs (288 atoms): 616 to 1,134 s each on 16 vCPUs (Intel Xeon).", "r²SCAN relaxation of the stack in the DFT code, 10 runs (384 atoms): 142 to 555 s each on 16 vCPUs (AMD EPYC, Intel Xeon)."]}